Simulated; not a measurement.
{"formula": "Sr2Mn(OH)6", "space_group": "P2_1/c", "property": "lattice thermal conductivity", "of": {"temperature_K": 300}, "method": {"name": "the phonons' Boltzmann equation with three-phonon, four-phonon and isotope scattering but none by spins, and wave-like tunnelling between branches, on forces from r²SCAN+U", "program": "The DFT code, phono3py 4.13 and FourPhonon 1.3, with our own scripts for the force constants", "known_error": "In our tests near 300 K, some in PBEsol, crystals that were too anharmonic for this method or had imaginary modes came out at 0.3 to 4 times the measured value."}, "notes": ["The forces are those of the antiferromagnetic state that was calculated, at 0 K. Heat that the spins carry is left out, and so is their scattering of phonons. That scattering would lower the lattice's part, above all where the spins are disordered. In our test at 300 K, MnF₂, MnO and MnTe, and NiO and Fe₂O₃ with a U, came out at 0.7 to 1.4 times their measured conductivities, but Cr₂O₃ at 3.4 times.", "An element's sites are numbered in the order in which the structure lists them.", "Wavevectors q are in the reciprocal axes of the conventional cell.", "The remaining notes are on the crystal's structure and ground state.", "In our tests on oxides of divalent Mn or Ni, the gap in r²SCAN with a U was mostly too narrow, by up to 1.8 eV.", "r²SCAN+U can choose the wrong magnetic order, or give one to a crystal that really has none."], "caution": "Some of these results are doubtful; see the notes after them.", "values": {"conductivity_W_per_m_K": null}, "structure": {"cell": {"a": 5.802, "b": 6.238, "c": 9.996, "beta": 125}, "sites": [["Sr", "4e", 0.2799, 0.0744, 0.747], ["Mn", "2a", 0, 0, 0], ["O", "4e", 0.1428, 0.0354, 0.2546], ["O", "4e", 0.229, 0.711, 0.0532], ["O", "4e", 0.3812, 0.2081, 0.0577], ["H", "4e", 0.2947, 0.5673, 0.8146], ["H", "4e", 0.309, 0.6996, 0.9914], ["H", "4e", 0.287, 0.1856, 0.4713]], "relaxed_in": "r²SCAN+U (U = 1.7 eV on Mn)", "starting_structure": "a measured one from the Crystallography Open Database"}, "ground_state": {"method": "r²SCAN+U", "program": "dft", "energy_above_hull_meV_per_atom": 0, "magnetic_order": "antiferromagnetic"}, "notes_on_the_results": {"notes": ["The conductivity isn't settled, since the calculation gives its phonons a mean width of 22.6% of their frequencies, counting none as over 100%, which is too wide for the method, whose limit is 8%. That width may be the method's error, since the crystal has stiff bonds, with phonons up to 3733 cm⁻¹, and where such bonds swing, as in a molecular ion, this method can overstate four-phonon scattering. Without four-phonon scattering, whose calculated rates are unsure once they are so high, the mean width would be 4.8%. The fitted force constants give no imaginary phonon.", "The solution itself came to 1.38 W/(m K), as a mean over directions. That and the figures below may be far off, and count as no values. In our tests, crystals that were too anharmonic mostly came out at 0.4 to 0.9 times their measured conductivities, but CuI at 4 times. The force constants were fitted to the forces in 70 randomly displaced supercells, with Born charges found by perturbation theory with PBEsol+U, on the crystal as relaxed in that, with a U of 3.9 eV on Mn.", "By direction, the solution came to 1.40 W/(m K) along a, 1.36 along b and 1.58 along c, and its principal values are 1.20, 1.36 and 1.59. The lowest lies 10° from the normal to b and c.", "The heat capacity is 2.68 MJ/(m³ K). In displacements as large as classical thermal motion's, the cubic forces are 22% of the harmonic ones. The strongest bonds set that figure, which says little of a loosely held atom. Over all the modes, most of which carry little heat, the phonons' widths are on average 22.6% of their frequencies, and would be 4.8% without four-phonon scattering. Four-phonon collisions make 44% of the scattering of those that carry the heat.", "Half of the heat is carried by phonons below 43 cm⁻¹, and nine tenths below 200, in a spectrum that reaches 3733 and whose widest gap runs from 972 to 3592. Half is carried by free paths of over 6.8 nm, in modes that hold 0.45% of the heat capacity. Half is carried by phonons that are faster than 2.5 km/s, and half by those that live longer than 2.3 ps. These medians follow whichever modes still carry the heat, so more scattering can raise them.", "By frequency, in steps of 50 cm⁻¹ from zero, the shares of the heat are 58, 26, 4, 2, 2, 3 and 2%, with 3% above 350. By branch, counted from the lowest at each wavevector, the first 6 carry 22, 33, 24, 2, 1 and 1%, and the other 84 together 16%.", "These are the 8 modes with the largest shares of the heat on this mesh of 147 wavevectors, each with its number of equivalent wavevectors, its frequency, speed and lifetime, and their joint share: branch 3 at q = (0, 1/7, 0), ×2, 39 cm⁻¹, 4.8 km/s, 9.5 ps, 10.8%; branch 2 at q = (1/7, 1/7, −1/3), ×4, 37 cm⁻¹, 2.5 km/s, 6.0 ps, 5.0%; branch 2 at q = (1/7, 1/7, 0), ×4, 35 cm⁻¹, 2.6 km/s, 5.4 ps, 4.2%; branch 2 at q = (0, 1/7, 0), ×2, 25 cm⁻¹, 3.1 km/s, 7.9 ps, 3.8%; branch 2 at q = (1/7, 0, −1/3), ×2, 32 cm⁻¹, 2.6 km/s, 6.8 ps, 3.7%; branch 2 at q = (1/7, 0, 0), ×2, 30 cm⁻¹, 2.9 km/s, 5.8 ps, 3.6%; branch 1 at q = (0, 1/7, 0), ×2, 22 cm⁻¹, 2.8 km/s, 8.6 ps, 3.3%; branch 1 at q = (0, 1/7, 1/3), ×4, 42 cm⁻¹, 2.5 km/s, 4.1 ps, 3.2%. The modes nearest Γ also stand for the longer waves that the mesh misses, so their shares, and those of the lowest frequencies, depend on the mesh. The four-phonon rates are sampled at random, so the lifetime and share of a mode that is scattered mostly that way can be far off.", "It would be 41% higher without four-phonon scattering, the same with one isotope of each element, and the same by relaxation times, which treat every collision as resisting the flow. Tunnelling between modes gives 63% of it, or 0.88 W/(m K), which is left out of the shares of the heat above. Our own correction for the longest sound waves, which phono3py's mesh samples poorly, gives 8% of the conductivity. In grains of 100 nm, whose walls scatter every phonon, it is 1.32 W/(m K), or 96% as much. That includes 0.88 W/(m K) of tunnelling, which was calculated again with the walls' scattering added to the modes' widths. Of the heat in those grains, tunnelling aside, half is carried below 45 cm⁻¹ and nine tenths below 228, and the lowest three branches carry 77%. With tunnelling, the conductivity within such a grain is 1.36 W/(m K) along a, 1.26 along b and 1.53 along c. Tunnelling isn't calculated again for the mean values without four-phonon scattering and with one isotope of each element, but is held at 0.88 W/(m K).", "By the fitted force constants, the lowest optical mode at Γ is 83 cm⁻¹, with 74% of its kinetic energy on Sr and 23% on O (14% on O2); and the lowest mode of the waves that double the cell, at q = (1/2, 0, 0), is 54 cm⁻¹, with 66% of its kinetic energy on Sr and 23% on O. A mode can be low because its atoms are heavy, so these shares needn't show which atom is held most loosely.", "At 300 K its phonons are strongly damped. Heat then also shifts their frequencies, which is left out, and can change the value by a third or more. The widths and the four-phonon share may be too high, and the conductivity too low, since the crystal has stiff bonds, with phonons up to 3733 cm⁻¹, and where such bonds swing, as in a molecular ion, this method can overstate four-phonon scattering. Hydrogen's zero-point motion is large, and its effect on the force constants is left out. In our test, r²SCAN gave LiH 1.5 times its measured conductivity, and NaH 3 times a pressed pellet's.", "A separate calculation of its harmonic spectrum, by frozen waves, found no imaginary mode at its own wavevectors."]}, "run_times": {"this_property": ["Drawing of randomly displaced supercells: 4 s on 4 vCPUs (AMD EPYC).", "r²SCAN+U single point, 74 runs (spin-polarised): from 10 s (90 atoms, 4 k-points) to 56 s (150 atoms, 2×2×2 k-mesh) on 16 vCPUs, summing to 29 min.", "PBEsol+U single point, 2 runs (30 atoms, spin-polarised): 14 s (36 k-points) and 89 s (140 k-points) on 4 vCPUs (Intel Xeon).", "PBEsol+U relaxation (30 atoms, 36 k-points, spin-polarised, 6 steps): 4 s on one H100 GPU.", "PBEsol+U single point with band energies (30 atoms, 140 k-points, bands at 146 k-points, spin-polarised): 4 s on one H100 GPU.", "PBEsol+U single point with band energies (30 atoms, 140 k-points, bands at 14 k-points, spin-polarised): 28 s on 4 vCPUs (AMD EPYC 9R05).", "PBEsol+U DFPT permittivity and Born charges with their ground state (30 atoms, 60 k-points, further k-points of its own for the field's response, spin-polarised): 74 s on 16 vCPUs (AMD EPYC).", "phono3py and FourPhonon, phonon Boltzmann transport with three-phonon scattering and randomly sampled four-phonon processes, after a fit of force constants to given forces (30 atoms, 147 three-phonon q-points): 19 min on 16 vCPUs (AMD EPYC).", "Together these used 13 vCPU-hours and 8 s of an H100."]}}